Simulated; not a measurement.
{"film": "WSi2", "face": "tetragonal WSi₂(112)", "precursor": "WO2Cl2", "co_reactants": ["SiCl4", "H2"], "about": "A calculated cycle of thermal atomic layer deposition (ALD), in growth on one face of the film itself, so it says nothing of nucleation on another material. Its values are calculated, and use a measurement only where they say so. The precursor and the process may never have been tried, and volatility wasn't calculated. * marks an adsorbed species, (g) a gas and (s) a solid. Formulas show which atoms are joined, and no multiple bonds.", "caveat": "In rev-vdW-DF2's tests of this slab with Cl, CO and an adatom, a finer k-mesh than the energies' moved an energy of adsorption by up to 0.005 eV (0.3%), a wider cell (where the site was the same) by 0.04 eV (2.4%), and more held layers by 0.09 eV (5.5%), where the percentages are of those energies' mean size. Its outer atoms shift off their symmetric places, in patterns that lie within 0.02 eV a cell of one another. The film is taken to be this form of the crystal, though it may grow in another, or be amorphous.", "series": ["Thermal ALD on tetragonal WSi₂(112) with SiCl4 and then H2, in which the metal's precursor changes", "Thermal ALD on tetragonal WSi₂(112) from WO2Cl2, in which the co-reactant changes", "Thermal ALD from WO2Cl2 and SiCl4 and then H2, in which the film or its face changes"], "conditions": "WO2Cl2 at 10 Pa for 2 s, then SiCl4 at 100 Pa for 10 s, then H2 at 100 Pa for 10 s, each followed by 5 s in vacuum.", "method": {"slab": "The slab was cut from the crystal at rev-vdW-DF2's lattice (a = 3.226, c = 7.858 Å), and is 8.4 Å thick, with its lowest 57% of atoms held and Si outermost. In rev-vdW-DF2 it had the lowest surface energy of 19 endings of 9 low-index faces that aren't polar, each in its smallest cell, at chemical potentials midway between those of the film's equilibria with its two neighbouring solids.", "dft": "Plane-wave PAW DFT in our DFT code. Each adsorbed fragment and each step was calculated alone on a slab about 11 to 14 Å wide. Learned potentials proposed poses and paths, and rev-vdW-DF2 gave the structures and the adsorbates' harmonic vibrations. r²SCAN+rVV10, optB88-vdW and RPBE are single points on those. optB88-vdW is close kin to rev-vdW-DF2, so their agreement shows little. RPBE has no dispersion, and can leave a molecule unbound on those structures, which acts as a false barrier to its landing, so its kinetics means little for bulky precursors.", "network": "The steps were listed by rule: the loss of each ligand, the scissions of small fragments, chosen transfers of H and of ligands, and the ways to volatile products. A step outside that list may be faster. A metal complex or silane that any of our cycles doses is taken only in the pose in which it lands, even where a step makes it on the face. Some have a form that is lower by 0.2 to about 2 eV, so such a step can be far too slow.", "rates": "Harmonic transition-state theory, on the adsorbates' own modes less a saddle's lowest, with those under 50 cm⁻¹ raised to that, and ideal gases with their full entropy. There's no tunnelling, and equivalent paths count once. Diffusion and a molecule's landing in its adsorbed state are assumed to have no barrier. An atom joins or leaves a solid, with no barrier, as a bare adatom. On a flat face a lone one usually lies well above the solid, so the last ligand may leave more easily at a real step or island. A metal atom can also do so with one of the face's O, as at a kink, and in a further run with one halogen. Either can give etching, which may or may not be real. Where DFT's layers of a compound film's own elements, or of Al or Zn, gather into islands, atoms also pass straight between those and the solids, which can speed etching as well as growth, though a step's values are a lone adatom's. Other atoms first have to leave theirs.", "simulation": "Our own mean-field rate equations, with 15 sites a nm² and nothing fitted to measurements, ran from the clean face for up to 100 cycles. Residues can go on building up for thousands, so even a growth that isn't marked as still changing may later fall, or stop. By-products never return, one with a metal, Si or B but no C or H leaves no faster than its vapour pressure in that functional allows (where it isn't also a reactant, and the calculated solids and 100 Pa of O2 can make it up; RPBE's is often many powers of ten above the others', and can give false etching), and the face keeps its structure. In a cycle, residues stay on top and block the face, and a solid that their chemical potentials favour is only noted. The precursor was also run by itself, on the steps that all its cycles on this face share, and once more with its metal's carbides, nitrides, oxides and phosphides free to grow and one atomic layer of the film within reach. Any carbon of its own can also become graphite, with no barrier, in a third such run, and in no other. In those three its own O, and its N except on a nitride, are crowded as its other fragments are. No other solid has a surface of its own, so the model can miss the growth of an oxide that ends a real window. The cycles ended sooner only where they repeated exactly, or were very slow to integrate. Any others are marked as still changing if their deposit varied by over 5% plus 0.005 atoms a nm² in the last 30, unless they swing. A swing's mean can depend on the time steps. The metal and each calculated compound of the film's two elements can grow, with no barrier to nucleation or to mixing, though a bare metal atom reaches a compound only through its pure solid, and one atomic layer of the earlier film can react in each cycle, or in the whole of a reactant's run by itself. Many windows rest on that depth. Si or B that nothing takes up stays adsorbed, so its dose limits itself by assumption. Bare foreign adatoms that are under 1e-20 a site name no solid, unless the face also holds islands of them, or bare carbon chains.", "crowding": "A fragment's binding weakens as in DFT's layers of it, or of one with the same two or more atoms other than H, and steeply beyond the densest, which a small cell can make too sharp for a large ligand. Any other, and NH3, is raised by the layer's spreading pressure times its van der Waals footprint, and if it's volatile by at most its binding. Any attraction in DFT's layers is left out, unless single atoms gather into islands. A gas with a calculated vapour pressure counts as volatile above 1e-4 Pa, a sharp switch that can itself start or stop the growth. Only this cycle's own layers lend their curves, so another cycle on this face may crowd the same fragment differently. A molecule that may lie on top of the layer takes almost no room, so one that evaporates slowly can pile up past a layer. A metal complex's saddle is raised as its reactants are, and any other by the mean of its two sides. There are no hydrogen bonds between unlike species, so NH3 and H2O are hindered too much. In 5678 of our rev-vdW-DF2 calculations of a fragment or a saddle in a layer of another, made after this rule was chosen, the mean rise was 0.52 eV, and 0.80 eV by this rule, whose mean error was 0.50 eV (77% of the rises' mean size). 40% of those layers were of O, CO, Cl or F, and 75% on pure metals. A full layer can jam, since a step's products need their whole size in it, which can give a false lack of growth. Growth can be very sensitive to those sizes: making one residue 7% smaller cut one cycle's a hundredfold, and giving fragments that differ only in H their own sizes, in place of one, moved some onsets by over 200 K, in several functionals alike. The model also assumes that H crowds only H, that bare metal atoms crowd only each other, that a co-reactant's own O, N, halogen, Si, B, Al or Zn species crowd only each other (but for O beside a halide or oxide precursor), and that all the rest crowd each other. In DFT's layers those groups do crowd each other. The assumption stands in for a real layer's defects and for reactions on top of it, so the groups' amounts can add up to more than a real face holds. One further run has a single group."}, "checks_against_measurements": ["This model missed our pass mark against published processes (70% of each outcome right, and temperatures within 50 K, better than guessing their median and 75% in order). So did an earlier version, whose cases guided its changes. It ran at its own doses, on flat faces, and is fitted to no case, but wasn't built blind to any. Growth counted, self-limited or not, at any temperature that the paper tried, unless one foreign solid stayed favoured. The figures are rev-vdW-DF2's. Its new cases are too few for a pass. Of 6 processes that grew the metal, it grew it in 3, but all of those are just old cases with one more dose. In 6 that grew an oxide or a nitride, it grew no metal, but nothing else either. For 7 precursors, its temperatures of decomposition were a mean 219 K from the published ones (42% of the absolute temperature; +162 K with its sign), or 120 K (23%; +40 K) if their carbon can become graphite, against 85 K for guessing their median. Many of the published ones are only upper bounds, and one is disputed. On the old cases, which are no test of the changes, it grew the metal in 19 of the 24 that did (RPBE in 4, and rev-vdW-DF2 in 2 if every adsorbate crowds every other), and wrongly in 3 of the 11 that didn't. It was off by 78 K (16%; +58 K) in 18 lowest reported temperatures of growth, against 47 K for guessing, and by 267 K (50%; +255 K) in 8 of decomposition, or 126 K (24%; +37 K) with graphite, against 86 K. Temperatures outside 50 to 650 °C count as those ends, and without graphite 9 of the 15 precursors didn't decompose below 650 °C. Most of the processes that grew the metal burn the ligands of Ru, Rh or Ir, and none confirms the model's growth from a chloride, or of a silicide or an aluminide.", "Against the tabulated enthalpies of 26 whole reactions of 12 precursors (halides, carbonyls and RuO₄), for each molecule of precursor, the mean absolute error was 1.57 eV (47% of the mean size) in rev-vdW-DF2, 1.59 (47%) in r²SCAN+rVV10, 1.94 (57%) in optB88-vdW and 1.76 (52%) in RPBE. Every one was too far uphill in every method, so the methods' spread doesn't show this error. VASP repeated three of them in all but RPBE, and was a further 0.05 to 0.36 eV uphill (2% to 13% of the error). In rev-vdW-DF2, 93 differences between them of over 0.3 eV (5.1 on average) were 15% off, and 95% had the right sign. So rev-vdW-DF2 missed our pass mark (0.5 eV and 15%). For 3 that burn two precursors' ligands, the mean absolute error was 5.53 eV (8.9% of the mean size) in rev-vdW-DF2, 4.46 (7.1%) in r²SCAN+rVV10, 5.67 (9.1%) in optB88-vdW and 4.88 (7.8%) in RPBE. So rev-vdW-DF2 missed our pass mark (the same).", "Against 15 barriers of small molecules on Ru, Rh, Ir and NiAl, derived from measurements (three are those of functionals that match molecular beams, one of them RPBE), the mean absolute error was 0.41 eV (46% of the mean size) in rev-vdW-DF2, 0.50 (55%) in r²SCAN+rVV10, 0.35 (39%) in optB88-vdW and 0.16 (18%) in RPBE. On average rev-vdW-DF2 put the 7 from the gas 0.56 eV (77%) too low, the 5 splittings on the surface 0.29 eV (31%) too low and the 3 recombinations 0.28 eV (22%) too high. In rev-vdW-DF2, 29 differences between them of over 0.2 eV (0.87 on average) were 58% off, and 86% had the right sign. So rev-vdW-DF2 missed our pass mark (0.2 eV and 25%, with differences under 50% off and 85% right in sign). RPBE met it. Trends between faces are barely tested. No measured case had a halogen, a precursor or a large ligand, or was on Mo or a silicide.", "Against 9 binding energies of H, O and small molecules on Ru, Rh and Ir, derived from measurements, the mean absolute error was 0.33 eV (29% of the mean size) in rev-vdW-DF2, 0.49 (43%) in r²SCAN+rVV10, 0.33 (29%) in optB88-vdW and 0.29 (25%) in RPBE. In rev-vdW-DF2, all of them were too strong. RPBE's error is mostly that of NH₃ and two alkanes, which it binds too weakly or not at all. In rev-vdW-DF2, 7 differences between them of over 0.2 eV (0.61 on average) were 25% off, and 100% had the right sign. So rev-vdW-DF2 missed our pass mark (0.2 eV and 25%, with differences under 50% off and 85% right in sign). Trends between faces are barely tested. No measured case had a halogen, a precursor or a large ligand, or was on Mo or a compound."], "this_network": {"fragments": 48, "steps": {"with a saddle": 71, "with no saddle on their lowest proposed path": 4, "with an estimated top": 1, "dropped, since a fragment of theirs falls apart by itself": 2}, "layers": 9}, "how_steps_are_given": "Each functional's list is the reaction energy and the barrier (electronic, in eV), and log10 of the rate constant per second at 200, 300 and 400 °C. All are for the bare face, and count from reactants that lie apart, so crowding changes them. A rate is the constant times each reactant's coverage, and a landing's is for one site at its dose's pressure. The bonds and the prefactor are rev-vdW-DF2's, and the prefactor goes with the electronic barrier at 300 °C. The lists of fastest steps rank only scissions, chosen transfers and desorption, and not additions or most other reverse steps, which may be faster.", "cycle": {"simulation": "rev-vdW-DF2's at 400 °C", "outcome": "no growth of WSi2, with solid SiO2 favoured", "route": "A closed route for one unit of film, which doesn't run at any useful rate. It's pieced together from the commonest steps in any of that simulation's cycles, with a preference for taking up a co-reactant and for ordinary by-products.", "net": {"reaction": "WO2Cl2(g) + 2 SiCl4(g) + 7 H2(g) → WSi2(s) + 10 HCl(g) + 2 H2O(g)", "electronic energy, and free energy at 200, 300 and 400 °C with each gas at 1 bar, in eV": {"rev-vdW-DF2": [5.74, 4.42, 4.06, 3.72], "r²SCAN+rVV10": [5.85, 4.53, 4.17, 3.83], "optB88-vdW": [6.73, 5.41, 5.06, 4.71], "RPBE": [5.57, 4.25, 3.89, 3.54]}, "agreement": "The functionals agree on the sign at 300 °C, where they differ by up to 1.17 eV, or 27% of its mean size.", "by_other_methods": {"about": "Enthalpy at 298 K, partly from measurement. The gases and the solid's free atoms are in each method, in Gaussians, with rev-vdW-DF2's vibrations. The atoms condense by their elements' measured enthalpies of sublimation (CRC Handbook, 2000), and a compound forms from its elements in rev-vdW-DF2. It has no spin–orbit coupling, whose lowering of a heavy atom would put deposition further downhill. No rate or simulation uses it. Against the tabulated enthalpies of 12 reductions of gaseous halides and oxides by H₂, the mean absolute error was 0.46 eV (20% of the mean size) in ωB97M-V, 0.55 (23%) in ωB97M(2) and 0.35 (15%) in CCSD(T). So ωB97M-V missed our pass mark (0.5 eV and 15%). On the 26 reactions by which the slabs' methods were checked, the mean absolute error was 0.72 eV (21% of the mean size) in ωB97M-V, 0.85 (25%) in ωB97M(2) and 0.32 (9.4%) in CCSD(T). On the 3 that burn ligands, the mean absolute error was 1.68 eV (2.7% of the mean size) in ωB97M-V, 1.68 (2.7%) in ωB97M(2) and 0.32 (2.1%) in CCSD(T) (on the 1 that gave a value). No scored case had Rh or Ir.", "enthalpy_at_25_°C_eV": {"CCSD(T)": 5.17, "ωB97M-V": 4.91, "ωB97M(2)": 5.71}}}, "doses": [{"dose": "WO2Cl2", "sum": "WO2Cl2(g) + 2 H* → W(s) + 2 HCl(g) + 2 O*", "steps": [{"step": "WO2Cl2(g) → WO2Cl2*", "rev-vdW-DF2": [-2.94, 0.0, 3.7, 3.6, 3.6], "r²SCAN+rVV10": [-3.32, 0.0, 3.7, 3.6, 3.6], "optB88-vdW": [-2.98, 0.0, 3.7, 3.6, 3.6], "RPBE": [-1.45, 0.0, 3.7, 3.6, 3.6]}, {"step": "WO2Cl2* → WO2Cl* + Cl*", "rev-vdW-DF2": [-0.85, 4.9, 6.3, 7.3], "r²SCAN+rVV10": [-1.03, 0.78, 4.6, 6.1, 7.1], "optB88-vdW": [-0.77, 0.74, 5.0, 6.4, 7.4], "RPBE": [-1.07, 0.47, 7.9, 8.8, 9.4], "bonds_at_the_saddle": "W–Cl 4.03 Å", "log10_prefactor": 13.0}, {"step": "WO2Cl* → WOCl* + O*", "rev-vdW-DF2": [0.05, 1.12, 1.0, 3.1, 4.5], "r²SCAN+rVV10": [-0.05, 1.34, -1.3, 1.2, 2.9], "optB88-vdW": [0.03, 1.1, 1.2, 3.3, 4.7], "RPBE": [0.09, 1.24, -0.3, 2.0, 3.6], "bonds_at_the_saddle": "W–O 2.33 Å", "log10_prefactor": 12.9}, {"step": "WOCl* → WO* + Cl*", "rev-vdW-DF2": [0.09, 0.54, 6.5, 7.5, 8.2], "r²SCAN+rVV10": [0.19, 0.59, 6.0, 7.1, 7.9], "optB88-vdW": [0.1, 0.56, 6.4, 7.4, 8.1], "RPBE": [-0.16, 0.54, 6.6, 7.6, 8.3], "bonds_at_the_saddle": "W–Cl 3.04 Å", "log10_prefactor": 12.3}, {"step": "WO* → W(s) + O*, as at a kink, with no saddle by assumption", "reaction_energy_eV": {"rev-vdW-DF2": -0.54, "r²SCAN+rVV10": -0.7, "optB88-vdW": -0.56, "RPBE": -0.1}}, {"step": "SiCl* + H* → HCl* + Si*", "times": "2", "rev-vdW-DF2": [1.27, 1.53, -1.7, 1.0, 2.9], "r²SCAN+rVV10": [1.5, 1.88, -5.5, -2.1, 0.2], "optB88-vdW": [1.37, 1.62, -2.7, 0.2, 2.2], "RPBE": [1.23, 1.54, -1.9, 0.9, 2.8], "bonds_at_the_saddle": "Si–Cl 2.89 Å, Cl–H 1.54 Å", "log10_prefactor": 14.4}, {"step": "HCl* → HCl(g)", "times": "2", "rev-vdW-DF2": [0.27, 0.27, 11.5, 11.9, 12.1], "r²SCAN+rVV10": [0.29, 0.29, 11.3, 11.7, 12.0], "optB88-vdW": [0.3, 0.3, 11.2, 11.6, 11.9], "RPBE": [-0.02, 0.0, 13.0, 13.1, 13.1], "log10_prefactor": 14.2}, {"step": "Cl* + Si* → SiCl*", "times": "2", "rev-vdW-DF2": [0.58, 0.9, 2.6, 4.3, 5.5], "r²SCAN+rVV10": [0.56, 0.95, 2.1, 3.9, 5.1], "optB88-vdW": [0.51, 0.86, 3.1, 4.7, 5.8], "RPBE": [0.59, 0.98, 1.8, 3.6, 4.9], "bonds_at_the_saddle": "Si–Cl 2.27 Å", "log10_prefactor": 12.2}]}, {"dose": "SiCl4", "sum": "W(s) + 2 SiCl4(g) + 8 H* → WSi2(s) + 8 HCl(g)", "steps": [{"step": "SiCl4(g) → SiCl4*", "times": "2", "rev-vdW-DF2": [-0.41, 0.0, 4.8, 4.8, 4.7], "r²SCAN+rVV10": [-0.43, 0.0, 4.8, 4.8, 4.7], "optB88-vdW": [-0.52, 0.0, 4.8, 4.8, 4.7], "RPBE": [0.23, 0.23, -1.0, -0.3, 0.2]}, {"step": "SiCl4* → SiCl3* + Cl*", "times": "2", "rev-vdW-DF2": [-1.52, 0.43, 7.7, 8.5, 9.1], "r²SCAN+rVV10": [-1.64, 0.55, 6.5, 7.5, 8.2], "optB88-vdW": [-1.52, 0.43, 7.7, 8.5, 9.1], "RPBE": [-1.43, 4.2, 5.6, 6.6], "bonds_at_the_saddle": "Cl–Si 2.20 Å", "log10_prefactor": 12.3}, {"step": "SiCl3* → SiCl2* + Cl*", "times": "2", "rev-vdW-DF2": [-0.4, 0.23, 10.1, 10.4, 10.7], "r²SCAN+rVV10": [-0.46, 0.26, 9.7, 10.2, 10.5], "optB88-vdW": [-0.33, 0.35, 8.8, 9.4, 9.8], "RPBE": [-0.19, 0.62, 5.8, 7.0, 7.8], "bonds_at_the_saddle": "Si–Cl 2.60 Å", "log10_prefactor": 12.4}, {"step": "SiCl2* → SiCl* + Cl*", "times": "2", "rev-vdW-DF2": [-0.26, 0.29, 9.4, 10.0, 10.4], "r²SCAN+rVV10": [-0.29, 0.36, 8.8, 9.4, 9.9], "optB88-vdW": [-0.25, 0.33, 9.1, 9.7, 10.1], "RPBE": [-0.37, 0.32, 9.1, 9.7, 10.1], "bonds_at_the_saddle": "Cl–Si 2.30 Å", "log10_prefactor": 12.6}, {"step": "SiCl* + H* → HCl* + Si*", "times": "8", "values": "as above"}, {"step": "HCl* → HCl(g)", "times": "8", "values": "as above"}, {"step": "Cl* + Si* → SiCl*", "times": "6", "values": "as above"}, {"step": "1/2 W(s) + Si* → 1/2 WSi2(s)", "times": "2", "reaction_energy_eV": {"rev-vdW-DF2": -0.52, "r²SCAN+rVV10": -0.62, "optB88-vdW": -0.48, "RPBE": -0.51}}]}, {"dose": "H2", "sum": "7 H2(g) + 2 O* → 2 H2O(g) + 10 H*", "steps": [{"step": "H2(g) → H2*", "times": "7", "rev-vdW-DF2": [-0.06, 0.0, 5.8, 5.7, 5.7], "r²SCAN+rVV10": [-0.06, 0.0, 5.8, 5.7, 5.7], "optB88-vdW": [-0.08, 0.0, 5.8, 5.7, 5.7], "RPBE": [0.02, 0.02, 5.8, 5.7, 5.7]}, {"step": "H2* → 2 H*", "times": "7", "rev-vdW-DF2": [-1.08, 0.65, 3.4, 4.4, 5.1], "r²SCAN+rVV10": [-1.31, 0.6, 3.8, 4.8, 5.4], "optB88-vdW": [-1.08, 0.72, 2.7, 3.8, 4.6], "RPBE": [-1.06, 0.73, 2.5, 3.7, 4.5], "bonds_at_the_saddle": "H–H 0.95 Å", "log10_prefactor": 10.1}, {"step": "H* + O* → OH*", "times": "4", "rev-vdW-DF2": [0.13, 1.55, -2.8, 0.0, 1.9], "r²SCAN+rVV10": [0.21, 1.77, -5.1, -1.9, 0.3], "optB88-vdW": [0.19, 1.63, -3.6, -0.7, 1.4], "RPBE": [-0.07, 1.6, -3.3, -0.5, 1.6], "bonds_at_the_saddle": "O–H 1.28 Å", "log10_prefactor": 13.6}, {"step": "2 OH* → H2O* + O*", "times": "2", "rev-vdW-DF2": [1.39, 1.39, -1.7, 1.0, 2.9], "r²SCAN+rVV10": [1.42, 1.42, -2.0, 0.7, 2.7], "optB88-vdW": [1.42, 1.42, -2.0, 0.8, 2.7], "RPBE": [1.6, 1.6, -3.9, -0.8, 1.3], "bonds_at_the_saddle": "O–H 1.15 Å, H–O 1.32 Å", "log10_prefactor": 13.3}, {"step": "H2O* → H2O(g)", "times": "2", "rev-vdW-DF2": [0.45, 0.45, 11.1, 11.7, 12.1], "r²SCAN+rVV10": [0.59, 0.59, 9.5, 10.4, 11.0], "optB88-vdW": [0.42, 0.42, 11.3, 11.9, 12.3], "RPBE": [0.13, 0.13, 13.0, 13.1, 13.1], "log10_prefactor": 15.6}]}]}, "competing_reactions": {"fastest_steps_of_each_reactant_and_ligand": {"WO2Cl2*": [{"step": "WO2Cl2* + Si* → WO2Cl* + SiCl*", "rev-vdW-DF2": [-0.27, 0.75, 4.9, 6.3, 7.3], "r²SCAN+rVV10": [-0.47, 0.77, 4.7, 6.1, 7.1], "optB88-vdW": [-0.26, 0.77, 4.8, 6.2, 7.2], "RPBE": [-0.48, 0.7, 5.4, 6.7, 7.6], "bonds_at_the_saddle": "W–Cl 2.54 Å, Cl–Si 2.62 Å", "log10_prefactor": 12.9}, {"step": "WO2Cl2* → WO2Cl* + Cl*", "values": "as above"}, {"step": "WO2Cl2* → WOCl2* + O*", "rev-vdW-DF2": [0.21, 1.09, 1.3, 3.3, 4.8], "r²SCAN+rVV10": [-0.05, 1.17, 0.5, 2.7, 4.2], "optB88-vdW": [0.29, 1.03, 2.0, 3.9, 5.2], "RPBE": [0.36, 1.17, 0.4, 2.6, 4.1], "bonds_at_the_saddle": "W–O 3.08 Å", "log10_prefactor": 12.9}, {"step": "WO2Cl2* → WO2Cl2(g)", "rev-vdW-DF2": [2.94, 2.94, -12.4, -7.1, -3.4], "r²SCAN+rVV10": [3.32, 3.32, -16.5, -10.5, -6.3], "optB88-vdW": [2.98, 2.98, -12.8, -7.4, -3.7], "RPBE": [1.45, 1.45, 3.5, 6.0, 7.7], "log10_prefactor": 18.8}], "SiCl4*": [{"step": "SiCl4* → SiCl4(g)", "rev-vdW-DF2": [0.41, 0.41, 11.9, 12.5, 12.9], "r²SCAN+rVV10": [0.43, 0.43, 11.8, 12.4, 12.7], "optB88-vdW": [0.52, 0.52, 10.8, 11.6, 12.1], "RPBE": [-0.23, 0.0, 13.0, 13.1, 13.1], "log10_prefactor": 16.1}, {"step": "SiCl4* → SiCl3* + Cl*", "values": "as above"}], "H2*": [{"step": "H2* → H2(g)", "rev-vdW-DF2": [0.06, 0.06, 11.3, 11.2, 11.2], "r²SCAN+rVV10": [0.06, 0.06, 11.4, 11.3, 11.2], "optB88-vdW": [0.08, 0.08, 11.1, 11.1, 11.1], "RPBE": [-0.02, 0.0, 12.2, 12.0, 11.8], "log10_prefactor": 11.8}, {"step": "H2* → 2 H*", "values": "as above"}, {"step": "H2* + O* → OH* + H*", "rev-vdW-DF2": [-0.95, 0.72, 2.0, 3.2, 4.1], "r²SCAN+rVV10": [-1.1, 0.71, 2.1, 3.3, 4.2], "optB88-vdW": [-0.89, 0.81, 1.1, 2.5, 3.5], "RPBE": [-1.13, 0.83, 0.9, 2.3, 3.3], "bonds_at_the_saddle": "H–H 0.95 Å, H–O 1.34 Å", "log10_prefactor": 9.6}]}, "the_precursor_alone": {"about": "One dose and purge of the precursor on the clean face at 400 °C, in rev-vdW-DF2's simulation.", "gases_given_off_less_taken_up_per_nm2": {"WO2Cl2(g)": -7.1, "SiCl2(g)": 7.1, "SiCl4(g)": 0.0069}, "left_on_each_nm2": {"O*": 14, "SiO*": 0.38}, "one_of_its_routes": "1/2 WSi2(s) + WO2Cl2(g) → 3/2 W(s) + SiCl2(g) + 2 O*", "steps": [{"step": "WO2Cl2(g) → WO2Cl2*", "values": "as above"}, {"step": "WO2Cl2* → WO2Cl* + Cl*", "values": "as above"}, {"step": "WO2Cl* → WOCl* + O*", "values": "as above"}, {"step": "WOCl* → WO* + Cl*", "values": "as above"}, {"step": "WO* → W(s) + O*, as at a kink, with no saddle by assumption", "values": "as above"}, {"step": "1/2 WSi2(s) → 1/2 W(s) + Si*", "reaction_energy_eV": {"rev-vdW-DF2": 0.52, "r²SCAN+rVV10": 0.62, "optB88-vdW": 0.48, "RPBE": 0.51}}, {"step": "Cl* + Si* → SiCl*", "values": "as above"}, {"step": "SiCl* + Cl* → SiCl2*", "rev-vdW-DF2": [0.26, 0.55, 6.5, 7.6, 8.3], "r²SCAN+rVV10": [0.29, 0.65, 5.5, 6.7, 7.5], "optB88-vdW": [0.25, 0.57, 6.3, 7.4, 8.1], "RPBE": [0.37, 0.7, 5.0, 6.3, 7.2], "bonds_at_the_saddle": "Cl–Si 2.30 Å", "log10_prefactor": 12.4}, {"step": "SiCl2* → SiCl2(g)", "rev-vdW-DF2": [2.21, 2.21, -5.4, -1.5, 1.2], "r²SCAN+rVV10": [2.61, 2.61, -9.7, -5.1, -1.8], "optB88-vdW": [2.17, 2.17, -5.0, -1.2, 1.4], "RPBE": [1.48, 1.48, 2.4, 4.9, 6.7], "log10_prefactor": 17.9}]}, "by_thermodynamics": {"about": "Each reactant's most favourable overall reaction by itself or with the film, whatever its rate, among the calculated solids and this network's gases, by rev-vdW-DF2's free energy at 300 °C.", "WO2Cl2": {"reaction": "3/4 WSi2(s) + WO2Cl2(g) → SiO2(s) + 7/4 W(s) + 1/2 SiCl4(g)", "electronic energy, and free energy at 200, 300 and 400 °C with each gas at 1 bar, in eV": {"rev-vdW-DF2": [-3.83, -3.12, -2.98, -2.85], "r²SCAN+rVV10": [-4.46, -3.75, -3.62, -3.48], "optB88-vdW": [-4.1, -3.38, -3.25, -3.11], "RPBE": [-2.79, -2.08, -1.95, -1.81]}, "agreement": "The functionals agree on the sign at 300 °C, where they differ by up to 1.67 eV, or 57% of its mean size."}, "SiCl4": "none", "H2": "none"}, "decomposition_in_the_gas": {"method": "Single points in Gaussian bases in our DFT code, on PBE0-D3(BJ) structures, for the single steps that a search with the learned potential OrbMol-v2 found likeliest. Saddles have transition-state theory's rates, and bonds that break without one a ceiling, from rejoining at every collision. The rates are for 10 Pa of the vapour in 100 Pa of N2, and are forward ones alone, so less is lost where the products rejoin. Surfaces, chains and routes of several steps aren't counted, and can be far faster. Against 5 measured rates of silanes' and aluminium alkyls' eliminations at high pressure, the rates were off by a mean factor of 18.1 in ωB97M-V, 19.8 in PBE0-D3(BJ) and 86.0 in r²SCAN-D4. As free-energy barriers, in ωB97M-V, 8 differences between them of over 0.2 eV (0.68 on average) were 29% off, and 100% had the right sign. So ωB97M-V missed our pass mark (tenfold, with differences under 50% off and 85% right in sign). No transition metal's rate was checked, nor the slowing at low pressure. These rates aren't in the simulation.", "WO2Cl2": {"fastest_at_400_°C": "WO2Cl2 → WO2Cl + Cl", "log10 of a ceiling on the calculated channels' forward rate per second at 200, 300 and 400 °C": {"ωB97M-V": [-31.6, -23.5, -17.9], "PBE0-D3(BJ)": [-32.3, -24.1, -18.4], "r²SCAN-D4": [-33.5, -25.1, -19.2], "ωB97M(2)": [-32.5, -24.3, -18.6], "CCSD(T)": [-31.6, -23.5, -17.9]}}, "SiCl4": {"fastest_at_400_°C": "SiCl4 → SiCl3 + Cl", "log10 of a ceiling on the calculated channels' forward rate per second at 200, 300 and 400 °C": {"ωB97M-V": [-33.7, -25.2, -19.3], "PBE0-D3(BJ)": [-31.8, -23.6, -18.0], "r²SCAN-D4": [-31.6, -23.5, -17.9], "ωB97M(2)": [-33.3, -24.9, -19.1], "CCSD(T)": [-32.7, -24.4, -18.6]}}, "H2": {"fastest_at_400_°C": "H2 → 2 H", "log10 of a ceiling on the calculated channels' forward rate per second at 200, 300 and 400 °C": {"ωB97M-V": [-39.8, -31.6, -25.8], "PBE0-D3(BJ)": [-38.0, -30.1, -24.5], "r²SCAN-D4": [-39.4, -31.3, -25.6], "ωB97M(2)": [-39.8, -31.6, -25.8], "CCSD(T)": [-40.2, -31.9, -26.1]}}}}, "simulated_growth": {"about": "Simulated every 25 °C. Growth is the metal's atoms a nm² in the last cycle, and counts from 0.15. It's unlimited, as in chemical vapour deposition, if it's over 30 or if a dose of the precursor by itself still deposits over a quarter as much after 200 to 1,900 s of it, on the shared steps, which lack any traps or routes that this cycle's add. That deposit may then still be changing, by tenfold or more. What one reactant deposits otherwise is named at about that share, and etching is a net loss of the metal. Such rates assume an endless supply of gas. Self-limited growth needn't be saturated, since the cycle may clear the residues that stop a reactant by itself. A window is where growth is self-limited, the metal's share of the deposit is within 9 at.% of the film's, the precursor doesn't go on depositing with its residues, and no foreign solid is named. One is named only if it's favoured at the end of every dose (in unlimited growth, of the precursor's), among the elements and the incomplete set of compounds, nearly all binary, that were calculated. The face also has to hold over one atom a nm² of each of its foreign elements, even if only in whole ligands, so a solid may be favoured within a window too. Of several, the one that gains most for each of its atoms is named, though another may be more stable. Where the cycles swing, and no solid passes that test in all of them, one that passes it in over half of them is named. All four functionals put every checked deposition from a halide, a carbonyl or RuO4 too far uphill, by about half of its enthalpy's mean size, so a lack of growth, or etching, may be false even where they agree.", "doubt": "SiO leaves as fast as its vapour pressure in the model allows at 550 °C in rev-vdW-DF2; 600 to 650 °C in optB88-vdW; 425 °C in RPBE. That rate is an upper bound, and the pressure can be several powers of ten off, so any etching, onset or end of growth there is unsure. In rev-vdW-DF2 WO2Cl2's dose is over 10,000 times its vapour pressure at 50 °C, so it would probably just condense there. The model doesn't let it, so any growth there may be false. Near or below the simulated amounts of O*, DFT's layers rebuild the face or react, so their saturation is unsure, and a real face may go on reacting.", "rev-vdW-DF2": {"outcomes": {"50 to 500 °C": "no growth of WSi2, with solid SiO2 favoured", "525 to 575 °C": "no growth of WSi2", "600 to 625 °C": "etching", "650 °C": "etching; a dose converts or removes nearly all of the main solid within reach, so the amounts may depend on that assumed depth"}, "°C": [100, 150, 200, 250, 300, 350, 400], "W in a cycle": [0.011, 0, 0, 0, 0, 0, 0], "Si in a cycle": [-0.0051, 0, 0, -0.0054, -0.0052, -0.0062, -0.0084], "W from the precursor alone": [0, 0, 0, 0, 0, 0, 0], "still_changing_in_the_last_cycle": "100 and 500 °C", "at_400_°C_where_the_cycles_give_no_growth": {"left_on_each_nm2": {"O*": 16, "SiO*": 1.2, "H*": 0.21}, "most_limiting_step": "The face is still slowly filling with O, of which the doses remove less than they bring."}}, "r²SCAN+rVV10": {"outcomes": {"50 to 600 °C": "no growth of WSi2, with solid SiO2 favoured", "625 to 650 °C": "no growth of WSi2"}, "°C": [100, 150, 200, 250, 300, 350, 400], "W in a cycle": [0, 0, 0, 0, 0, 0, 0], "Si in a cycle": [0, 0, 0, 0, 0, 0, 0], "W from the precursor alone": [0, 0, 0.022, 0, 0, 0, 0], "still_changing_in_the_last_cycle": "175 and 625 °C", "at_400_°C_where_the_cycles_give_no_growth": {"left_on_each_nm2": {"O*": 16, "H*": 1.1, "SiO*": 0.58}, "most_limiting_step": "The face is still slowly filling with O, of which the doses remove less than they bring."}}, "optB88-vdW": {"outcomes": {"50 to 450 °C": "no growth of WSi2, with solid SiO2 favoured", "475 to 500 °C": "no growth of WSi2, with solid W17O47 favoured", "525 °C": "no growth of WSi2", "550 to 575 °C": "etching", "600 to 650 °C": "etching; a dose converts or removes nearly all of the main solid within reach, so the amounts may depend on that assumed depth"}, "°C": [100, 150, 200, 250, 300, 350, 400], "W in a cycle": [0.014, 0, 0, 0, 0, 0, 0], "Si in a cycle": [-0.0076, 0, 0, -0.0056, -0.007, -0.012, -0.018], "W from the precursor alone": [0, 0.016, 0, 0, 0, 0, 0], "still_changing_in_the_last_cycle": "100 and 425 to 475 °C", "where_the_layer_swings_from_cycle_to_cycle_so_that_the_last_ones'_mean_is_given": "600 °C", "at_400_°C_where_the_cycles_give_no_growth": {"left_on_each_nm2": {"O*": 15, "SiO*": 1.1, "H*": 0.49}, "most_limiting_step": "The face is still slowly filling with O, of which the doses remove less than they bring."}}, "RPBE": {"outcomes": {"50 to 375 °C": "no growth of WSi2, with solid SiO2 favoured", "400 to 650 °C": "no growth of WSi2"}, "°C": [100, 150, 200, 250, 300, 350, 400], "W in a cycle": [0.009, 0, 0, 0, 0, 0, 0], "Si in a cycle": [0, -0.008, 0, 0, 0, 0, 0], "W from the precursor alone": [0, 0.011, 0, 0, 0, 0, 0], "still_changing_in_the_last_cycle": "150 °C", "earlier_cycles_that_did_grow_where_the_last_doesn't,_if_ten_or_more": {"175 °C": 13}, "at_400_°C_where_the_cycles_give_no_growth": {"left_on_each_nm2": {"O*": 12, "H*": 0.42}, "most_limiting_step": "The face is still slowly filling with O, of which the doses remove less than they bring."}}, "rev-vdW-DF2, if every adsorbate crowds every other": {"50 to 500 °C": "no growth of WSi2, with solid SiO2 favoured", "525 to 650 °C": "no growth of WSi2"}, "rev-vdW-DF2, if a metal atom can join or leave the film with one halogen, as at a kink": {"50 to 500 °C": "no growth of WSi2, with solid SiO2 favoured", "525 to 575 °C": "no growth of WSi2", "600 to 625 °C": "etching", "650 °C": "etching; a dose converts or removes nearly all of the main solid within reach, so the amounts may depend on that assumed depth"}}, "one_simulated_cycle": {"about": "Cycle 100 of rev-vdW-DF2's simulation at 400 °C, on each nm². Only the largest amounts are given.", "doses": [{"dose": "WO2Cl2", "gases_given_off_less_taken_up": {"H2(g)": 0.058}, "left_after_its_purge": {"O*": 16, "SiO*": 1.2, "H*": 0.097}, "change_in_solids": {}}, {"dose": "SiCl4", "gases_given_off_less_taken_up": {"H2(g)": 0.026}, "left_after_its_purge": {"O*": 16, "SiO*": 1.2}, "change_in_solids": {}}, {"dose": "H2", "gases_given_off_less_taken_up": {"H2(g)": -0.084}, "left_after_its_purge": {"O*": 16, "SiO*": 1.2, "H*": 0.21}, "change_in_solids": {}}], "atoms_still_piling_up_in_each_cycle": {"O": 0.0068}}, "simulated_window_up_to_400_°C": {"rev-vdW-DF2": "none", "r²SCAN+rVV10": "none", "optB88-vdW": "none", "RPBE": "none", "agreement": "No functional has one.", "rev-vdW-DF2, if every adsorbate crowds every other": "none", "rev-vdW-DF2, if a metal atom can join or leave the film with one halogen, as at a kink": "none"}}